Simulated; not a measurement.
{"formula": "LaNiSb", "space_group": "F-43m", "property": "spin–orbit splittings at the band edges", "method": {"name": "r²SCAN with spin–orbit coupling", "program": "dft", "known_error": "In our tests on 11 semiconductors with no atom heavier than tellurium, r²SCAN's split-off energies were typically 5% under the measured ones (in Carrier and Wei, arXiv:cond-mat/0403409), while its gaps are usually too narrow, and its spin splittings have had only one test against measurement (Sakano et al., arXiv:1205.3005)."}, "notes": ["The bands, and so the gap, were made self-consistent with spin–orbit coupling, with no atom moved.", "Coordinates of k are in the reciprocal axes of the conventional cell."], "caution": "The crystal's structure or ground state is in some doubt; see the notes after the results.", "structure": {"cell": {"a": 6.603}, "sites": [["La", "4a", 0, 0, 0], ["Ni", "4c", 0.25, 0.25, 0.25], ["Sb", "4b", 0.5, 0.5, 0.5]], "relaxed_in": "r²SCAN", "starting_structure": "a calculated one from the Open Quantum Materials Database"}, "values": {"r²SCAN_gap_without_the_coupling_eV": 0.57, "r²SCAN_gap_with_the_coupling_eV": 0.54, "valence_top_at": "Γ", "conduction_bottom_at": "near k = (0.73, 0.01, 0)", "valence_split_off_energy_eV": 0.12, "valence_spin_splitting_meV": 0, "conduction_spin_splitting_meV": 3}, "ground_state": {"method": "r²SCAN", "program": "dft", "energy_above_hull_meV_per_atom": 88, "magnetic_order": "none"}, "notes_on_the_results": {"notes": ["Without the coupling, the valence edge at Γ is a threefold level. With it, the edge there is fourfold, counting spins, and a twofold level lies 116 meV lower, which is the split-off energy.", "Without the coupling, the conduction edge isn't a threefold level that lies clear of the other bands, so it gets no split-off energy.", "Spins at the valence edge: the band's two branches lie within 1 meV of each other. At Γ the level is fourfold, or nearly, so no one linear coefficient describes it. In the directions that were tried, a step of 0.004 Å⁻¹ parts the two levels nearest the gap as an α of up to 0.07 eV Å would, which doesn't count.", "Spins at the conduction edge: the band's two branches lie 3.1 meV apart. The edge is a valley away from the k-points at which time reversal makes them meet, so it has no linear coefficient. Of such points the band comes nearest to the edge at X, 18 meV higher, near which its branches part by 2αk, with α of 0.14 eV Å across [1 0 0] and next to nothing along it.", "The remaining notes are on the crystal's structure and ground state.", "Another structure of this formula, one from the Materials Project in space group P6_3/mmc, lies 33 meV per atom below the crystal.", "Without spin–orbit coupling, a narrow gap in r²SCAN of a compound of Sb, Te, Hg or Tl can be too wide as well as too narrow."]}, "run_times": {"this_property": ["r²SCAN+SOC single point with band energies (3 atoms, 6×6×6 k-mesh, with a search for the band edges over many further k-points): 18 s on 4 vCPUs (Intel Xeon)."]}}